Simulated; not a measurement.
{"material": "amorphous Hf₈₀Fe₂₀", "nominal_atomic_percent": {"Fe": 20.0, "Hf": 80.0}, "how_its_cells_were_made": "The learned potential PET-OMat-S 1.0 cooled 6 melts of about 100 atoms (starting temperature 2300 to 2500 K) at 18 to 20 K/ps, with its pressure corrected to DFT's, to 45% of their starting temperature, and then to 300 K in a few ps. VASP, in r²SCAN at one k-point, with collinear spin from a ferromagnetic start, then relaxed each glass's atoms and volume at 0 K. So fast a quench leaves more disorder than a real glass has, and the composition may really crystallise or unmix.", "cell": "Number 2 of 6. One cell's values scatter about the glass's.", "atoms_in_the_cell": {"Fe": 20, "Hf": 80}, "structure": {"method": "A learned potential's quench, relaxed in r²SCAN by VASP.", "cubic_cell_side_angstrom": 12.574, "positions_angstrom": {"Fe": [[10.66, 12.51, 9.95], [0.86, 11.25, 3.18], [9.81, 2.96, 0.08], [3.23, 10.02, 2.34], [3.98, 4.69, 1.78], [5.21, 2.9, 7.1], [4.86, 11.8, 1.81], [2.6, 10.37, 11.49], [10.12, 2.29, 4.89], [0.33, 12.35, 8.77], [6.73, 10.39, 8.7], [6.77, 3.63, 8.87], [10.96, 7.48, 8.75], [1.88, 0.93, 2.97], [9.17, 12.2, 2.29], [6.43, 2.03, 10.48], [7.13, 6.4, 9.39], [11.29, 3.23, 8.85], [1.43, 3.85, 5.41], [5.31, 0.33, 5.57]], "Hf": [[2.19, 12.01, 0.94], [11.39, 3.79, 6.41], [12.21, 4.15, 0.72], [6.41, 4.09, 1.94], [9.18, 2.16, 2.61], [6.65, 10.66, 6.09], [8.85, 11.81, 8.25], [0.72, 6.51, 2.6], [0.16, 5.65, 8.3], [9.2, 5.15, 1.32], [3.15, 4.45, 7.28], [0.36, 1.65, 4.98], [3.33, 7.97, 10.81], [1.7, 10.06, 9.14], [5.56, 8.08, 8.32], [6.42, 5.36, 6.84], [4.11, 4.8, 4.34], [9.11, 2.11, 9.96], [5.55, 6.49, 12.55], [7.97, 8.01, 1.07], [5.59, 9.58, 3.34], [9.91, 0.25, 12.46], [11.19, 10.53, 1.65], [3.73, 7.23, 2.36], [4.29, 1.88, 2.26], [4.07, 2.35, 9.39], [11.03, 0.87, 7.34], [4.67, 7.56, 5.48], [0.26, 8.53, 6.97], [8.51, 0.33, 5.45], [4.55, 10.87, 9.8], [8.67, 10.03, 3.5], [9.65, 9.89, 11.7], [6.5, 6.54, 3.44], [11.23, 10.12, 9.06], [2.77, 7.29, 7.88], [12.15, 1.83, 10.91], [9.4, 7.08, 11.0], [4.84, 5.37, 9.68], [9.28, 5.26, 8.52], [1.11, 2.28, 8.0], [10.07, 9.91, 6.22], [10.56, 6.82, 6.2], [4.69, 9.66, 0.29], [3.46, 11.8, 4.26], [11.12, 7.5, 0.76], [2.24, 5.8, 0.15], [2.22, 8.98, 4.42], [12.19, 1.28, 1.77], [8.45, 2.79, 7.08], [4.76, 0.33, 12.08], [7.35, 11.13, 0.83], [1.24, 6.23, 5.43], [1.71, 3.62, 2.81], [12.49, 11.03, 11.61], [0.77, 11.34, 6.06], [3.19, 0.12, 7.51], [11.16, 4.8, 10.83], [7.62, 4.53, 11.25], [7.7, 7.92, 5.67], [2.15, 0.29, 10.4], [7.26, 1.7, 0.33], [8.62, 8.52, 8.49], [9.75, 7.1, 3.42], [1.46, 8.87, 0.89], [3.34, 2.1, 5.32], [6.48, 2.65, 4.85], [11.35, 4.34, 3.49], [6.86, 8.79, 10.9], [0.18, 7.73, 10.72], [11.96, 9.0, 4.1], [7.43, 12.06, 10.67], [11.0, 12.11, 4.12], [6.62, 0.08, 3.27], [4.67, 3.57, 12.15], [6.29, 0.68, 7.88], [8.68, 4.69, 4.69], [1.85, 4.28, 10.25], [3.76, 10.0, 6.88], [2.01, 2.4, 0.07]]}}, "density": {"method": "The volume that VASP's r²SCAN gave after the learned potential's quench.", "known_error": "Against 31 measured amorphous metals it was 3% high on average, and its root-mean-square error in a change was 9%.", "g_per_cm3": 12.9}}